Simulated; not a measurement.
{"formula": "WS2", "space_group": "P-6m2", "property": "spin–orbit splittings at the band edges", "method": {"name": "r²SCAN with spin–orbit coupling", "program": "dft", "known_error": "In our tests on 11 semiconductors with no atom heavier than tellurium, r²SCAN's split-off energies were typically 5% under the measured ones (in Carrier and Wei, arXiv:cond-mat/0403409), while its gaps are usually too narrow, and its spin splittings have had only one test against measurement (Sakano et al., arXiv:1205.3005)."}, "notes": ["The bands, and so the gap, were made self-consistent with spin–orbit coupling, with no atom moved.", "Coordinates of k are in the reciprocal axes of the conventional cell.", "The remaining notes are on the crystal's structure and ground state.", "The gap in r²SCAN+rVV10 is typically 20 to 30% too narrow, by our tests."], "structure": {"cell": {"a": 3.169, "c": 19.319}, "sites": [["W", "1a", 0, 0, 0], ["W", "2h", "1/3", "2/3", 0.3233], ["S", "2g", 0, 0, 0.2424], ["S", "2g", 0, 0, 0.4042], ["S", "2h", "1/3", "2/3", 0.0809]], "relaxed_in": "r²SCAN+rVV10", "starting_structure": "a calculated one from the Alexandria database"}, "values": {"r²SCAN_gap_without_the_coupling_eV": 1.25, "r²SCAN_gap_with_the_coupling_eV": 1.17, "valence_top_at": "A", "conduction_bottom_at": "near k = (0.17, 0.17, 0)", "valence_spin_splitting_meV": 0, "valence_spin_splitting_coefficient_α_eV_Å": "under 0.05", "conduction_spin_splitting_meV": 42}, "measured": ["Measured on WS2 (P-6m2): band gap 2.38 eV (film, 1 layer, 300 K, scanning tunnelling spectroscopy).", "Measured on WS2 (P-6m2): optical gap 2.02 eV (film, 1 layer, photoluminescence band centre)."], "ground_state": {"method": "r²SCAN+rVV10", "program": "dft", "energy_above_hull_meV_per_atom": 8, "magnetic_order": "none"}, "notes_on_the_results": {"notes": ["Without the coupling, neither edge is a threefold level that lies clear of the other bands, so no split-off energy is given.", "Spins at the valence edge: the band's two branches lie within 1 meV of each other. Near A they have no splitting that is linear in k, or one with a coefficient under 0.05 eV Å.", "Spins at the conduction edge: the band's two branches lie 42 meV apart, with their spins along [0 0 1]. The edge is a valley away from the k-points at which time reversal makes them meet, so it has no linear coefficient.", "The remaining notes are on the crystal's structure and ground state.", "The crystal lies 8 meV per atom above another structure of this formula, a measured one (COD 9012191) in space group P6_3/mmc."]}, "run_times": {"this_property": ["r²SCAN single point, 2 runs (9 atoms): 6 s (98 k-points) and 12 s (288 k-points) on 4 vCPUs (AMD EPYC).", "r²SCAN single point with band energies, 3 runs (9 atoms, 98 k-points): from 6 s (bands at 8 k-points) to 14 s (bands at 67 k-points) on 4 vCPUs (AMD EPYC), summing to 29 s.", "r²SCAN+SOC single point with band energies (9 atoms, 98 k-points, with a search for the band edges over many further k-points): 13 s on 16 vCPUs (AMD EPYC).", "Together these used 6.6 vCPU-minutes."]}}